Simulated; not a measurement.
{"formula": "Lu6WO12", "space_group": "R-3", "property": "point defect", "of": {"defect": "Nb on W's site"}, "method": {"name": "r²SCAN supercell at one k-point, searched from several starting structures in PBEsol, corrected for its size, and set against HSE06's band edges", "program": "VASP 6.6.1, with our DFT code for the band edges and the permittivity, and pydefect 0.10.1 for the correction", "known_error": "Twenty-four acceptors' levels were 0.26 eV from measured ones on average, and mostly too deep; formation energies were 0.5 eV off for Schottky and Frenkel pairs, nearly all in halides, and a like calculation of neutral oxygen vacancies was 0.8 eV off."}, "notes": ["Charges from +1 to −1 were calculated, in a supercell of 76 atoms whose images lie 9.6 Å apart. There, at one mean-value k-point, away from Γ, VASP relaxed nine defect structures with PBEsol, and then, with r²SCAN, the best at each charge that the defect held. A relaxation stops, often at its first step in the second functional, once it is predicted to gain under 4 meV more in the first or 8 meV in the second, and that gain is counted. One that runs out of steps may have up to 50 meV left. The size correction (after Kumagai and Oba) uses a static permittivity of 18 to 27 by axis.", "The band edges are HSE06's, by our DFT code, 4.3 eV apart. Aligned by the mean electrostatic potential, HSE06's valence-band top lies 0.96 eV below r²SCAN's, and its conduction-band bottom 0.40 eV above r²SCAN's, whose gap is 2.96 eV with the supercell's settings. These values leave out spin–orbit coupling, which narrows the ground state's gap by 0.24 eV. Unless it is said below, a deep level stays put while those edges move, so its depth changes by that edge's shift.", "Where Nb has a partly filled d or f shell, its levels are less sure, since r²SCAN misplaces such a shell.", "Only the nearest neighbours are listed, so longer bonds may be left out.", "The remaining notes are on the crystal's structure and ground state.", "In a wide-gap oxide of Ti, V, Nb, Ta, Mo or W, the gap in r²SCAN is typically 0 to 15% below the measured edge of absorption, by our tests.", "With spin–orbit coupling a gap in r²SCAN is usually too narrow, so it needn't be nearer the real one than the gap without."], "caution": "Some of these results are doubtful; see the notes after them.", "values": {"stable_charges": null, "transition_levels": null}, "structure": {"cell": {"a": 9.601, "c": 9.118}, "sites": [["Lu", "18f", 0.0395, 0.2535, 0.6422], ["W", "3a", 0, 0, 0], ["O", "18f", 0.0301, 0.2209, 0.3981], ["O", "18f", 0.0338, 0.1836, 0.8852]], "relaxed_in": "r²SCAN", "starting_structure": "a calculated one from the Alexandria database"}, "ground_state": {"method": "r²SCAN", "program": "our DFT code", "energy_above_hull_meV_per_atom": 0, "magnetic_order": "none"}, "notes_on_the_results": {"notes": ["The defect's levels aren't settled, since r²SCAN puts Lu's 4f levels so high that they make much of the valence-band top, and would take a hole that belongs elsewhere.", "What follows is what came out all the same, and none of it is settled. As the Fermi level rises through the gap, the defect's charge goes from 0 to −1. (0/−1) lies 0.72 eV above the valence-band top and 3.59 eV below the conduction-band bottom: its hole traps itself on a pair of O that were 2.69 Å apart. That comes from the closed shell's own orbital, counted from the band edge, which avoids the self-interaction that spreads such a carrier. This level moves with that edge, so HSE06's shift is no part of its depth. In our tests a carrier that spreads this far over its neighbours came out 0.2 to 0.3 eV too deep in a cell of the usual size.", "At a charge of −1, it has 6 O at 2.02 Å, where W had 6 O at 1.93 Å. At a charge of 0 the defect has the trapped hole. It is shared by two O, which close from 2.69 to 2.53 Å and hold 28% of its orbital each.", "At a charge of +1 it can rearrange, but the best such structure that was found misses being stable by 0.05 eV where it comes nearest: it has 6 O at 1.87 to 2.18 Å, where W had 6 O at 1.93 Å, and lies 0.4 Å off the site, and one O atom has moved 0.7 Å off its site, and two O have formed a bond of 1.54 Å.", "Formation energy, not settled: 0.09 eV with the Fermi level in mid-gap (1.52 eV at the valence-band top and −2.07 eV at the conduction-band bottom), under the conditions of growth that favour the defect most, with chemical potentials, counted from the elements at 0 K, of −8.15 eV for Nb and −7.13 eV for W, in equilibrium with O₂ gas at 1000 K and 1 bar, solid Lu₂O₃ from the Materials Project and solid LuNbO₄ from the Materials Project. Where the energy is below zero, the defect would form until it had moved the Fermi level.", "At a charge of 0 the defect can capture an electron from the conduction-band bottom, which frees 3.59 eV. Its luminescence isn't settled, since its levels aren't, so these numbers are only for information. The atoms then move, by 2.6 amu^½ Å in mass-weighted distance, and give 0.82 eV to phonons, so the emission peaks at 2.78 eV. Of that relaxation, 0.34 eV is the correction for the cell's size, mostly for the ions' polarisation beyond it. The motion and its forces are only those within the cell. By the forces that set off that motion, the phonons' mean energy is 52 meV, and so the Huang–Rhys factor is 16. That makes the band 0.49 eV wide at half its height in the cold, and 0.56 eV at 300 K. The two states' parabolas cross 2.4 eV up, which is the classical barrier to capture without light. Any error in HSE06's gap passes into these energies."]}, "run_times": {"this_property": ["Our DFT code, r²SCAN single point (19 atoms, 54 k-points): 7 s on 4 vCPUs (AMD EPYC 9R45).", "Our DFT code, HSE06 single point with band energies (19 atoms, 3×3×3 k-mesh, bands at 4 k-points): 88 s on 16 vCPUs (AMD EPYC).", "Our DFT code, r²SCAN single point with band energies (19 atoms, 100 k-points, bands at 4 k-points): 15 s on 4 vCPUs (AMD EPYC).", "Our DFT code, r²SCAN DFPT Γ-point phonons, permittivity and Born charges with their ground state (19 atoms, 54 k-points, further k-points of its own for the field's response): 4.3 min on 4 vCPUs (Intel Xeon Platinum 8488C).", "pydefect, finite-size charge corrections, 13 runs: 2 to 5 s each on 4 vCPUs, summing to 35 s.", "Its runs, timed or not, include those on the perfect crystal, and any on an element, but not those behind its hull of competing phases."]}}